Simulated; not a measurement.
{"material": "amorphous SiO₂/largely crystalline HfO₂ with an oxide layer of 75% Nb and 25% Sr", "family": "dipole layers between amorphous silica and largely crystalline hafnia", "design": {"dopant": "Sr", "codopant": "Nb", "share": 75}, "added_cations_1e14_per_cm2": {"Nb": 5.44, "Sr": 1.81}, "method": "Learned potentials made this structure. NEP89 quenched the two films, and PET-MAD relaxed them, and then, with every mass set to 25 u, melted the middle of the stack at 5000 K, held it at 3200 K for 4.5 ps, cooled it to 1400 K in 9 ps and then to 100 K, and relaxed it. r²SCAN at 500 eV (PAW, Γ point, dipole correction) then relaxed it for up to 12 steps, towards 0.12 eV/Å. Atoms tagged 0 stayed where the potentials put them, and those tagged 2 moved as one body. The undoped stacks' and crystalline oxides' values were calculated beforehand in the DFT code, with the same PAW files. A threshold shift is the vacuum step of a blank, which is the same stack with a layer of HfO₂, less this stack's.", "check_against_measurements": "This method missed its check: for six elements, differences between mean shifts were 0.32 V off, where 0.25 was allowed and predicting no change gives 0.44. That supports a large change's direction, and not its size. The other quantities are unchecked. No measured shift was compared for Nb. Measured with Sr alone, in other stacks: the most negative of five caps of unknown dose (Kirsch et al., Applied Physics Letters, 2008), whose shifts were 0.25 to 0.6 V in size (Sivasubramani et al., VLSI Symposium 2007).", "limits": "There is no silicon channel, gate metal or fixed charge, and the layer was put at the interface by hand. The potentials have no explicit long-range electrostatics. PET-MAD's energies favour large dipoles more than r²SCAN's do, so it probably exaggerates differences between layers. The slab's free faces can set its gap. The melt's height is fixed by an assumed volume for each oxide, which the added thickness mostly repeats.", "note": "This is one small glass. Its step scatters from glass to glass by 0.6 to 1.2 V, depending on the layer, so only the mean of many is a prediction. A state's shares are as the DFT code divides it among the atoms, and another division would give other shares.", "zero_of_the_shifts": "The blank only adds HfO₂ to HfO₂, which should shift nothing, yet its vacuum step lies 0.26 ± 0.05 V from that of the stack with no layer, for an unknown cause. So the zero of these shifts is unsure by about that much, and those from the blank were mostly more negative than the measured ones.", "threshold_shift_of_all_cells_V": {"mean": -0.516, "standard_error": 0.071, "cells": 128, "mean_from_the_stack_with_no_layer": -0.252}, "r2SCAN": {"vacuum_step_hafnia_less_silica_eV": -0.034, "slab_gap_eV": 2.79, "highest_filled_state_shares": {"O": 0.94, "Si": 0.0, "Hf": 0.06, "Nb": 0.0, "Sr": 0.0}, "lowest_empty_state_shares": {"O": 0.34, "Si": 0.01, "Hf": 0.02, "Nb": 0.64, "Sr": 0.0}, "threshold_shift_V": -1.261, "largest_force_left_eV_per_angstrom": 0.119, "dopants": {"Nb": {"effective_coordination_number": 4.69, "oxygen_bond_angstrom": 1.918, "share_of_its_oxygens_on_Si": 0.33, "share_of_its_oxygens_on_Hf": 0.33}, "Sr": {"effective_coordination_number": 5.2, "oxygen_bond_angstrom": 2.566, "share_of_its_oxygens_on_Si": 0.67, "share_of_its_oxygens_on_Hf": 0.0}}, "Si_O_Si_bridges": 44, "oxygens_on_one_Si": 9, "O_O_bonds": 0}, "structure_from_the_learned_potentials": {"cell_angstrom": [10.5, 10.5, 30.0], "elements": "O O Si O O O O Si O O O Si O O O Si O Si Si O O O O O O O Si O Si Si O O O Si O O Si O Si O Si O O O O Si O O Si O Si O O O O Si O O Si O O Si Si O O Si Si O Si Si O O O O Hf O O O O O O O O O Hf Hf O Hf Hf O O Hf O Hf O O O Hf O Hf Hf O O O O O O Hf Hf O O O Hf Hf O O Hf O Hf O O Hf O O O Hf O O O O Hf Hf O Hf O O O Hf O O O O Hf Hf O Nb O Sr O Nb O O O O O O O O O Nb O Nb Sr Nb O Nb O O O", "tags": "1000100110000110010010110010011010101111100110011111001110000100111100112212111222122212111221121121212122212211121212112222122111122211211121211111111111111111111111111", "positions_angstrom": [[6.449, 9.217, 10.078], [10.329, 9.98, 5.675], [3.38, 1.358, 6.378], [6.757, 5.049, 8.572], [0.762, 9.462, 10.203], [6.169, 8.656, 5.875], [4.841, 9.188, 8.057], [3.846, 8.868, 11.947], [6.562, 5.605, 12.586], [3.032, 5.545, 5.45], [8.821, 7.913, 5.751], [7.364, 7.682, 6.418], [7.902, 3.769, 6.603], [8.116, 7.422, 10.742], [3.218, 2.116, 10.652], [0.332, 0.782, 6.493], [10.494, 8.426, 7.783], [4.164, 2.121, 9.337], [10.331, 9.633, 8.872], [9.469, 2.91, 8.599], [8.985, 4.067, 10.899], [4.723, 3.605, 9.199], [5.052, 5.867, 10.491], [5.336, 1.004, 9.661], [10.488, 4.592, 6.895], [1.016, 7.548, 5.484], [10.135, 3.573, 9.934], [3.54, 8.05, 6.112], [9.413, 3.357, 7.038], [5.186, 6.231, 12.089], [9.894, 3.787, 14.588], [0.295, 0.471, 8.097], [7.76, 3.239, 13.153], [10.304, 8.426, 6.153], [5.058, 7.845, 12.219], [1.853, 0.997, 6.058], [0.944, 8.82, 11.705], [8.468, 8.186, 13.439], [2.665, 4.845, 13.363], [7.447, 7.668, 15.972], [1.946, 2.593, 11.586], [9.912, 2.078, 6.171], [6.963, 6.157, 6.114], [6.578, 3.767, 10.974], [0.753, 4.652, 9.362], [3.625, 4.202, 6.216], [1.872, 6.428, 7.615], [2.407, 8.14, 11.928], [7.736, 8.43, 9.521], [3.917, 9.527, 10.467], [5.822, 4.606, 9.817], [7.274, 4.944, 15.742], [3.558, 1.579, 7.985], [3.666, 2.724, 5.526], [3.975, 5.668, 12.991], [5.122, 9.865, 9.484], [2.194, 8.939, 15.176], [4.324, 0.111, 5.911], [2.386, 6.914, 6.132], [5.187, 4.408, 6.583], [7.48, 7.823, 8.018], [8.916, 7.195, 12.184], [4.714, 9.126, 6.456], [2.556, 3.998, 7.439], [0.783, 9.908, 12.905], [8.702, 8.14, 15.052], [7.803, 4.493, 12.082], [0.515, 2.464, 10.792], [6.7, 4.818, 6.96], [1.29, 4.928, 7.851], [10.428, 7.599, 11.837], [8.809, 9.636, 9.372], [6.387, 5.718, 24.486], [1.137, 8.472, 22.725], [4.875, 1.019, 17.227], [1.128, 5.744, 22.534], [8.573, 7.321, 18.514], [1.109, 7.294, 18.814], [6.304, 2.74, 16.99], [4.64, 8.474, 22.714], [4.639, 0.498, 22.529], [6.387, 0.468, 24.481], [1.225, 2.067, 18.81], [2.884, 5.719, 24.48], [9.889, 9.592, 23.023], [8.135, 1.754, 24.118], [7.356, 5.208, 18.515], [8.136, 7.003, 24.116], [1.203, 0.702, 20.358], [10.02, 1.832, 20.583], [9.36, 1.968, 17.391], [4.637, 1.756, 24.112], [4.635, 3.222, 22.723], [4.551, 0.435, 20.413], [6.386, 7.115, 20.657], [9.886, 8.156, 24.55], [1.424, 4.001, 16.39], [8.278, 0.658, 20.409], [6.384, 8.159, 24.537], [2.851, 3.348, 19.294], [4.636, 7.008, 24.107], [8.738, 10.146, 18.635], [6.384, 2.909, 24.547], [6.44, 10.282, 20.793], [1.132, 3.219, 22.722], [9.884, 5.714, 24.486], [8.142, 8.468, 22.725], [10.021, 8.543, 19.274], [9.882, 4.338, 23.016], [9.883, 2.907, 24.543], [4.362, 7.344, 18.765], [3.114, 3.653, 14.397], [8.011, 6.105, 20.403], [2.883, 4.34, 23.016], [9.844, 7.149, 20.738], [2.89, 8.158, 24.537], [2.815, 8.43, 19.173], [9.89, 0.466, 24.495], [10.032, 3.176, 19.018], [2.801, 7.104, 20.731], [2.884, 2.908, 24.543], [2.89, 9.591, 23.012], [8.142, 0.493, 22.538], [4.638, 5.743, 22.53], [9.726, 4.587, 20.627], [1.135, 1.755, 24.115], [2.891, 0.467, 24.479], [9.66, 4.983, 17.201], [2.834, 4.585, 20.928], [1.131, 9.802, 18.921], [6.304, 3.544, 18.989], [6.386, 4.34, 23.017], [8.133, 3.215, 22.723], [1.133, 7.005, 24.114], [9.882, 9.821, 20.905], [1.157, 1.228, 15.292], [8.134, 5.743, 22.534], [1.076, 5.932, 20.418], [6.447, 4.512, 20.843], [7.894, 2.413, 19.509], [1.132, 0.496, 22.534], [4.051, 10.176, 18.515], [6.393, 9.591, 23.012], [4.64, 6.132, 20.342], [3.883, 10.102, 13.011], [8.466, 0.454, 16.803], [2.132, 4.161, 11.99], [9.88, 1.629, 13.403], [3.684, 0.868, 15.5], [2.303, 10.373, 14.256], [1.54, 5.676, 14.172], [4.515, 4.557, 18.972], [8.065, 1.47, 15.114], [6.645, 0.12, 16.985], [8.905, 5.671, 12.65], [9.686, 6.869, 15.498], [2.964, 1.802, 20.625], [5.142, 1.882, 19.175], [1.199, 4.502, 18.996], [0.182, 5.088, 15.436], [5.495, 2.719, 14.437], [2.445, 2.55, 15.749], [5.494, 1.79, 12.316], [7.049, 3.13, 15.167], [9.253, 9.563, 15.66], [8.142, 6.147, 17.002], [3.459, 2.595, 17.349], [2.914, 9.731, 20.856], [1.928, 1.718, 12.896]]}, "structure_after_r2SCAN": {"cell_angstrom": [10.5, 10.5, 30.0], "elements": "O O Si O O O O Si O O O Si O O O Si O Si Si O O O O O O O Si O Si Si O O O Si O O Si O Si O Si O O O O Si O O Si O Si O O O O Si O O Si O O Si Si O O Si Si O Si Si O O O O Hf O O O O O O O O O Hf Hf O Hf Hf O O Hf O Hf O O O Hf O Hf Hf O O O O O O Hf Hf O O O Hf Hf O O Hf O Hf O O Hf O O O Hf O O O O Hf Hf O Hf O O O Hf O O O O Hf Hf O Nb O Sr O Nb O O O O O O O O O Nb O Nb Sr Nb O Nb O O O", "tags": "1000100110000110010010110010011010101111100110011111001110000100111100112212111222122212111221121121212122212211121212112222122111122211211121211111111111111111111111111", "positions_angstrom": [[6.477, 9.239, 10.06], [10.329, 9.98, 5.675], [3.38, 1.358, 6.378], [6.757, 5.049, 8.572], [0.805, 9.448, 10.15], [6.169, 8.656, 5.875], [4.841, 9.188, 8.057], [3.854, 8.81, 11.893], [6.582, 5.581, 12.546], [3.032, 5.545, 5.45], [8.821, 7.913, 5.751], [7.364, 7.682, 6.418], [7.902, 3.769, 6.603], [8.113, 7.348, 10.647], [3.275, 2.056, 10.672], [0.332, 0.782, 6.493], [10.494, 8.426, 7.783], [4.189, 2.119, 9.33], [10.331, 9.633, 8.872], [9.469, 2.91, 8.599], [9.016, 3.962, 10.907], [4.723, 3.605, 9.199], [5.075, 5.873, 10.453], [5.4, 1.024, 9.574], [10.488, 4.592, 6.895], [1.016, 7.548, 5.484], [10.178, 3.536, 9.936], [3.54, 8.05, 6.112], [9.413, 3.357, 7.038], [5.24, 6.262, 12.042], [10.057, 3.683, 14.237], [0.295, 0.471, 8.097], [7.754, 3.18, 13.094], [10.304, 8.426, 6.153], [5.156, 7.886, 12.099], [1.853, 0.997, 6.058], [0.994, 8.712, 11.598], [8.494, 8.164, 13.257], [2.72, 4.937, 13.277], [7.359, 7.504, 15.683], [2.023, 2.63, 11.605], [9.912, 2.078, 6.171], [6.963, 6.157, 6.114], [6.598, 3.74, 10.938], [0.762, 4.644, 9.357], [3.625, 4.202, 6.216], [1.872, 6.428, 7.615], [2.46, 8.02, 11.728], [7.744, 8.424, 9.504], [3.977, 9.645, 10.498], [5.832, 4.594, 9.816], [7.197, 4.763, 15.499], [3.558, 1.579, 7.985], [3.666, 2.724, 5.526], [3.982, 5.837, 12.932], [5.158, 9.89, 9.46], [2.102, 8.741, 15.302], [4.324, 0.111, 5.911], [2.386, 6.914, 6.132], [5.187, 4.408, 6.583], [7.48, 7.823, 8.018], [8.949, 7.127, 12.062], [4.714, 9.126, 6.456], [2.556, 3.998, 7.439], [0.841, 9.777, 12.816], [8.664, 8.018, 14.876], [7.801, 4.434, 12.046], [0.61, 2.444, 10.776], [6.7, 4.818, 6.96], [1.29, 4.928, 7.851], [10.461, 7.501, 11.672], [8.82, 9.637, 9.395], [6.229, 5.542, 24.2], [0.979, 8.296, 22.44], [4.768, 0.84, 17.016], [0.971, 5.568, 22.248], [8.419, 7.154, 18.231], [0.95, 7.11, 18.521], [6.209, 2.557, 16.77], [4.483, 8.298, 22.428], [4.482, 0.323, 22.243], [6.229, 0.292, 24.196], [1.062, 1.896, 18.541], [2.727, 5.544, 24.194], [9.732, 9.416, 22.737], [7.977, 1.579, 23.832], [7.328, 4.969, 18.245], [7.978, 6.828, 23.83], [1.059, 0.527, 20.074], [9.871, 1.644, 20.315], [9.179, 1.855, 17.123], [4.479, 1.581, 23.826], [4.478, 3.047, 22.437], [4.394, 0.256, 20.145], [6.229, 6.924, 20.342], [9.729, 7.981, 24.264], [1.405, 3.831, 16.146], [8.122, 0.473, 20.156], [6.227, 7.983, 24.252], [2.686, 3.18, 18.984], [4.479, 6.833, 23.821], [8.579, 9.98, 18.366], [6.227, 2.733, 24.261], [6.284, 10.1, 20.518], [0.975, 3.044, 22.437], [9.726, 5.539, 24.2], [7.985, 8.293, 22.439], [9.877, 8.369, 18.989], [9.724, 4.163, 22.73], [9.726, 2.731, 24.257], [4.187, 7.134, 18.46], [3.227, 3.777, 14.29], [7.867, 5.934, 20.132], [2.725, 4.164, 22.73], [9.697, 6.981, 20.453], [2.732, 7.983, 24.251], [2.661, 8.245, 18.867], [9.732, 0.291, 24.209], [9.871, 2.998, 18.782], [2.64, 6.948, 20.444], [2.726, 2.732, 24.257], [2.732, 9.416, 22.726], [7.984, 0.317, 22.252], [4.48, 5.568, 22.244], [9.576, 4.412, 20.378], [0.977, 1.58, 23.829], [2.733, 0.292, 24.194], [9.584, 4.811, 16.906], [2.686, 4.418, 20.626], [0.976, 9.631, 18.628], [6.171, 3.386, 18.749], [6.229, 4.164, 22.731], [7.975, 3.04, 22.437], [0.976, 6.83, 23.828], [9.73, 9.64, 20.616], [1.084, 1.058, 15.172], [7.976, 5.567, 22.248], [0.923, 5.765, 20.141], [6.294, 4.339, 20.569], [7.733, 2.221, 19.278], [0.974, 0.321, 22.248], [3.928, 9.982, 18.242], [6.235, 9.416, 22.726], [4.469, 5.949, 20.053], [3.785, 9.935, 13.042], [8.335, 0.304, 16.578], [2.248, 4.207, 11.89], [9.875, 1.506, 13.258], [3.609, 0.718, 15.285], [2.194, 10.137, 14.321], [1.541, 5.724, 14.042], [4.378, 4.371, 18.689], [7.986, 1.297, 14.846], [6.51, -0.066, 16.668], [8.915, 5.624, 12.568], [9.633, 6.755, 15.316], [2.822, 1.633, 20.314], [5.02, 1.7, 18.914], [1.031, 4.334, 18.725], [0.19, 4.965, 15.232], [5.398, 2.502, 14.23], [2.443, 2.449, 15.374], [5.402, 1.434, 12.253], [6.939, 2.934, 14.988], [9.212, 9.423, 15.506], [8.06, 5.976, 16.721], [3.348, 2.438, 17.039], [2.758, 9.56, 20.563], [1.998, 1.818, 12.975]]}, "run_times": ["melt and quench of 2 cells with the learned potential PET-MAD, 64 runs (169 atoms): 2,205 to 4,944 s each on 4 vCPUs (AMD EPYC, Intel Xeon).", "r²SCAN relaxation, 128 runs (169 atoms): 111 to 1,099 s each on 16 vCPUs (AMD EPYC, Intel Xeon).", "HSE06 single point, 4 runs (169 atoms): 455 to 618 s each on 16 vCPUs (AMD EPYC)."]}